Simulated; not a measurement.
{"formula": "SrAsO3", "space_group": "P1", "property": "elastic stiffness", "method": {"name": "r²SCAN, from the stresses under strains of about 1% with the atoms relaxed, at 0 K", "program": "dft", "known_error": "In our tests of r²SCAN on semiconductors and insulators without moments, the bulk modulus was typically 6% from the measured one (167 crystals), and the shear modulus 4%, mostly too high (57)."}, "notes": ["The constants are the independent ones, in Voigt's notation, with x along a and y in the plane of a and b.", "The first three moduli are a polycrystal's, as Hill's means of Reuss's and Voigt's bounds, and they give the sound speeds and the Debye temperature. The hydrostatic bulk modulus is a single crystal's, in the limit of zero pressure. The minimum conductivity is Cahill's estimate of what vibrations alone would carry in the same solid fully disordered, at high temperature, and isn't the crystal's.", "An elastically stable crystal can still have unstable vibrations.", "The remaining notes are on the crystal's structure and ground state.", "The gap in r²SCAN is typically 20 to 30% too narrow, by our tests."], "caution": "Some of these results are doubtful; see the notes after them.", "values": {"bulk_modulus_GPa": 55.9, "shear_modulus_GPa": 21.5, "young_modulus_GPa": 57.3, "poisson_ratio": 0.33, "elastically_stable": true, "elastic_constants_GPa": {"C11": 63.8, "C12": 42.9, "C13": 42.6, "C22": 68.6, "C23": 48.3, "C33": 128, "C44": 24.0, "C55": 26.5, "C66": 32.0, "C14": 2.6, "C15": -1.4, "C16": -6.2, "C24": -5.4, "C25": -2.4, "C26": 5.9, "C34": -12.4, "C35": 3.7, "C36": -3.0, "C45": -7.6, "C46": -0.9, "C56": 5.1}, "density_g_per_cm3": 4.16, "hydrostatic_bulk_modulus_GPa": 53.1, "bulk_modulus_bounds_GPa": [53.1, 58.7], "shear_modulus_bounds_GPa": [18.2, 24.9], "universal_anisotropy_index": 2.0, "bulk_over_shear_modulus": 2.59, "young_moduli_along_x_y_z_GPa": [30.3, 30.8, 84.3], "linear_compressibilities_along_x_y_z_per_TPa": [9.17, 7.56, 2.09], "longitudinal_sound_speed_km_per_s": 4.51, "transverse_sound_speed_km_per_s": 2.27, "mean_sound_speed_km_per_s": 2.55, "debye_temperature_K": 297, "minimum_lattice_thermal_conductivity_W_per_m_K": 0.77}, "structure": {"cell": {"a": 4.743, "b": 5.634, "c": 6.887, "alpha": 106.59, "beta": 106.83, "gamma": 90.72}, "sites": [["Sr", "1a", 0, 0, 0], ["Sr", "1a", -0.1664, 0.3217, 0.5429], ["As", "1a", 0.3063, 0.8351, 0.5281], ["As", "1a", 0.469, 0.4865, 0.0975], ["O", "1a", 0.0909, 0.9819, 0.369], ["O", "1a", 0.142, 0.7362, 0.6798], ["O", "1a", 0.107, 0.4039, 0.9397], ["O", "1a", 0.3961, 0.5596, 0.3771], ["O", "1a", 0.6155, 0.0241, 0.6734], ["O", "1a", 0.5835, 0.2078, 0.1355]], "relaxed_in": "r²SCAN", "starting_structure": "a calculated one from the Open Quantum Materials Database"}, "ground_state": {"method": "r²SCAN", "program": "dft", "energy_above_hull_meV_per_atom": 68, "magnetic_order": "none"}, "notes_on_the_results": {"notes": ["The crystal is so anisotropic that its polycrystal's shear modulus, and what follows from that, is only a rough guide.", "The remaining notes are on the crystal's structure and ground state.", "The crystal's relaxation moved far from the starting structure."]}, "run_times": {"this_property": ["r²SCAN relaxation in a fixed cell for the elastic constants, 13 runs (10 atoms, 120 k-points): from 17 s (5 steps) to 28 s (7 steps) on 16 vCPUs (AMD EPYC), summing to 5.0 min."]}}